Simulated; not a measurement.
{"formula": "Sr3YSn6", "space_group": "R-3c", "property": "relaxed structure and formation energy", "method": {"name": "r²SCAN", "program": "dft", "known_error": "On alloys and other crystals with few anions or none in our tests, it missed measured formation enthalpies by 0.05 eV per atom and volumes by 1.5% on average. Its competing phases and elements may have used any of our builds. Put on one zero, their energies agreed within 0.13 meV per atom in nine of ten, but about one magnetic run in fifty ended in another state."}, "notes": ["A learned potential took the relaxation's first steps, and DFT finished it. No distortion of lower symmetry was looked for, except any that an order of spins or orbitals brings, so the crystal may be unstable against one.", "The values with spin–orbit coupling rest on a further run, with no atom moved. All the others leave it out.", "The hull is built from a list of measured and predicted phases of these elements, in the same method. Most of those were relaxed by a learned potential and then loosely by DFT, which in a few left the potential's cell as it was.", "In our tests the cohesive energies of 22 transition metals missed by 0.4 eV per atom on average, and a compound carries its elements' errors in proportion.", "The states at the Fermi level are averaged over about 0.1 eV.", "Our list of phases has no other structure of this formula, so none was compared.", "r²SCAN puts grey tin, the reference for Sn, about 0.1 eV per atom too far below white tin, the metal (against the real difference in Mehl et al., arXiv:2010.07168). So a metal's formation energy can be about 0.1 eV too high for each Sn atom, as our fit to measured intermetallics also finds, with a wide scatter. That changes its energy above the hull only where elemental Sn is a competing phase."], "values": {"formation_energy_eV_per_atom": -0.623, "energy_above_hull_meV_per_atom": 69, "cohesive_energy_eV_per_atom": 3.53, "band_gap_eV": 0.0, "states_at_fermi_level_per_eV_per_atom": 0.52, "unenhanced_sommerfeld_coefficient_mJ_per_K2_per_mol_of_atoms": 1.22, "density_g_per_cm3": 5.6, "volume_Å3_per_atom": 31.57, "magnetic_order": "none", "formation_energy_with_spin_orbit_eV_per_atom": -0.626, "band_gap_with_spin_orbit_eV": 0.0, "states_at_fermi_level_with_spin_orbit_per_eV_per_atom": 0.51, "dimensions_of_bonding": 3, "is_polar": false, "nearest_neighbours_Å": {"Sn–Sn": 2.85, "Y–Sn": 3.18, "Sr–Sn": 3.36}, "neighbours": {"Sr": "10 Sn at 3.36 to 3.89 Å", "Y": "6 Sn at 3.18 Å [octahedron, angles 85 to 95°]", "Sn": "2 Sn at 2.85 and 2.93 Å, 1 Y at 3.18 Å and 5 Sr at 3.36 to 3.89 Å"}, "lowest_mixture_of_other_formulas": [{"formula": "SrSn2", "space_group": "P6_3mc", "share_of_atoms": 0.6, "formation_energy_eV_per_atom": -0.604, "structure_is_by_analogy": true}, {"formula": "SrSn", "space_group": "Cmcm", "share_of_atoms": 0.2, "formation_energy_eV_per_atom": -0.795, "structure_is_from": "the Materials Project"}, {"formula": "YSn", "space_group": "Cmcm", "share_of_atoms": 0.2, "formation_energy_eV_per_atom": -0.853, "structure_is_by_analogy": true}], "energy_above_that_mixture_meV_per_atom": 69}, "structure": {"cell": {"a": 13.051, "c": 12.844}, "sites": [["Sr", "18e", 0.4335, 0, 0.25], ["Y", "6b", 0, 0, 0], ["Sn", "36f", 0.0655, 0.2138, 0.3449]], "relaxed_in": "r²SCAN", "before_relaxation": {"source": "a calculated one from the Alexandria database", "space_group": "R-3c", "cell": {"a": 13.042, "c": 12.95}, "sites": [["Sr", "18e", 0.4333, 0, 0.25], ["Y", "6b", 0, 0, 0], ["Sn", "36f", 0.0658, 0.2114, 0.3451]]}}, "notes_on_the_results": {"notes": ["The formation energy is relative to fcc Sr (ferromagnetic in r²SCAN, unlike the real metal; the moments lower that metal by about 8 meV per Sr atom), hcp Y (ferromagnetic in r²SCAN, unlike the real metal; the moments lower that metal by about 40 meV per Y atom) and grey Sn.", "No moments survive from a start with parallel spins."]}, "run_times": {"relaxation_and_ground_state": ["The learned potential PET-MAD, first guess at the structure, which DFT may not use (20 atoms): 16 s on 4 vCPUs (Intel Xeon).", "r²SCAN single point, 2 runs (20 atoms): 17 s (54 k-points, light settings) and 49 s (3×3×3 k-mesh, spin-polarised) on 4 vCPUs (Intel Xeon).", "r²SCAN single point, 2 runs (20 atoms): 8 s (175 k-points) and 19 s (54 k-points, spin-polarised, light settings) on 16 vCPUs.", "r²SCAN relaxation (20 atoms, 80 k-points, 6 steps): 10 s on 16 vCPUs (AMD EPYC).", "r²SCAN single point with band energies (20 atoms, 108 k-points, bands at 63 k-points): 45 s on 16 vCPUs (Intel Xeon).", "r²SCAN single point with density of states (20 atoms, 54 k-points, 432-point k-mesh for the density of states): 37 s on 16 vCPUs (Intel Xeon).", "r²SCAN+SOC single point with density of states (20 atoms, 54 k-points, 432-point k-mesh for the density of states): 2.5 min on 16 vCPUs (Intel Xeon).", "Together these used 77 vCPU-minutes."]}}